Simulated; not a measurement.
{"film": "amorphous In–Ga–Sn oxide (In:Ga:Sn = 1:1:1)", "atoms_in_a_cell": {"In": 19, "Ga": 19, "Sn": 19, "O": 95}, "method": "Plane-wave PAW calculations in our DFT code, on periodic amorphous cells of 52 to 72 metal atoms, which a learned potential quenched and r²SCAN relaxed. The other methods are single points there, and the nuclei are at rest. DD-PBE0 has 1/ε∞ of exact exchange, and HISS is a double range-separated hybrid. DD-RSH-CAM has Thomas and Fermi's range here, counting any filled outer d shells, which isn't fitted to ε(q) as the published method's is. In the gaps that share is 0.269 and that range 1.28 Å⁻¹, while for ε∞ DD-PBE0's share is 1.11 over r²SCAN's ε∞ of the cell. The structures are from the one k-point (¼, ¼, ¼), and the levels and masses from a 2×2×2 mesh that includes Γ. Permittivities are by perturbation theory, with the field on a shifted 2×2×2 mesh in r²SCAN, and at that one k-point in DD-PBE0, which lowered a hybrid's ε∞ by 1% in a cell of InGaZnO₄. The middle of the smooth cutoff is at 540 eV, or 510 in the hybrids and 570 in TASK, and the ageing's trials were at 330.", "film's_making": "The film is modelled by 6 cubic and periodic cells of 152 atoms, with no surface and no hydrogen of their own. They're fully oxidised (In at +3, Ga at +3, Sn at +4), so no cation dopes them, and they have no carriers. A learned potential cooled each from a melt, at 30 K/ps from 1,900 to 700 K, at no pressure. Its cations began mixed at random, and cells so small can't show whether they would separate. r²SCAN relaxed the cells to zero pressure, though a cube keeps a shear stress, mostly of 1 to 2 GPa, and aged them: it put a vacancy (neutral, and +2) or a proton at each O, or a hydride beside each metal atom, relaxed, undid that and relaxed again, and kept forms that were over 0.04 eV lower with no O–O or metal–metal bond. A wider search can still find lower ones. A sputtered or ALD film isn't made so, and its structure may differ.", "definitions": "The gap is from the highest filled level to the lowest empty one. The former is a localised tail state, so it isn't a Tauc gap. An edge's zero is the electrostatic potential within 0.5 Å of the O nuclei, less the free atom's, as a mean. It depends on the PAW datasets, so only changes between films in one method mean anything. Those aren't band offsets, since the zero moves with O's neighbours, as a core level does. The mass is the mean of three at the conduction band's minimum, with no carriers. The ions' part is harmonic and at fixed strain, and one soft mode can raise it greatly, so a film's is its cells' median. A metal atom is bonded to each O within 2.65 Å for In, 2.4 Å for Ga and 2.6 Å for Sn. The number of atoms that a state is spread over is the inverse of the sum of their shares' squares. Bragg strength is the mean of the three largest |⟨exp(ik·r)⟩|², and crystal-like atoms are counted by Steinhardt's q₆, each for the more ordered of the cations and the anions. A cell that passed 0.35 or 25% was dropped.", "known_errors": "The following tests are of the same methods in amorphous In–Ga–Zn oxides, and not in this film. In one cell of InGaZnO₄, Γ alone gave gaps within 0.05 eV (1.1%) of this mesh's in r²SCAN, TASK, HSE06, PBE0, DD-RSH-CAM and G₀W₀, and finer meshes raised r²SCAN's ε∞ by 0.4%. G₀W₀'s gap there, at Γ, was 21% wider from HSE06 than from r²SCAN. Before any ageing, eight cells of InGaZnO₄ that were three times as large had mean gaps at Γ 11 ± 4% narrower in r²SCAN and 7 ± 2% in HSE06 than eight of 168 atoms (with standard errors). So the gap isn't converged in size, probably since a larger cell holds a deeper tail state. In r²SCAN those cells were 1.3 ± 0.8% denser, and their mean bonds 0.1 to 0.2% longer. For ten cells drawn at random across the films, r²SCAN in VASP (at 600 eV, with its own PAW datasets) gave gaps at Γ 1.2 to 2.7% narrower than our DFT code's, and pressures of 0.8 to 1.1 GPa, which our DFT code's stiffnesses turn into 0.8 to 1.2% more volume. With harder datasets, at 750 eV and Γ alone, one of them had −0.6 GPa.", "lab_check": "Measured amorphous oxides with Sn, Si or Mg were compared with the nearest of our films, or with a mean of two. Films with W, Al, Hf or any other added cation weren't checked, nor were any masses, edges or permittivities. Four densities, of In–Si and In–Sn oxides, were 7.2% off in r²SCAN (root mean square), and their changes by 60% of the measured ones, which misses our bars of 5 and 50%. In–Si's three were 5 to 9% too high and In–Sn's 4% too low, but they were measured in different ways. With no bar set, ours were 16 and 21% denser than an ALD Sn–Zn oxide and SnO₂ from solution. The peaks of nine In–O, Sn–O and Zn–O bond lengths were 0.8% off (root mean square), within our bar of 2%. Against six measured gaps of oxides with Sn or Mg, HSE06's were 17 to 45% too narrow (31% on average), which misses our bar of 15%, r²SCAN's 63% and TASK's 36%, while DD-RSH-CAM's were on average 18% too wide. HISS's and DD-PBE0's were 12 and 15% off, either way (root mean squares). No method gave the changes from film to film better than guessing none, though the papers' ways of reading a gap differ by about as much as their films do. A measured gap is an extrapolated onset, which leaves out the tail states that set these.", "cell": 4, "structure_in_r²SCAN": {"cube's_side_Å": 12.4022, "positions_Å": ["In 6.697 8.266 5.824", "In 1.318 6.228 1.514", "In 1.022 12.319 11.055", "In 9.698 4.322 0.163", "In 9.575 0.905 10.814", "In 7.838 7.106 11.590", "In 10.586 6.163 9.876", "In 11.042 12.261 4.370", "In 6.609 8.970 2.241", "In 4.521 1.537 11.172", "In 3.040 9.092 1.727", "In 3.783 10.192 10.669", "In 2.090 0.058 2.939", "In 3.716 7.687 9.056", "In 1.301 3.507 7.067", "In 2.967 0.513 8.502", "In 10.000 2.877 7.921", "In 4.628 3.385 8.260", "In 8.421 8.559 8.755", "Ga 9.167 11.247 1.651", "Ga 7.746 0.815 4.079", "Ga 6.778 5.906 8.247", "Ga 6.995 3.521 5.807", "Ga 7.194 3.760 10.566", "Ga 11.370 10.408 11.992", "Ga 9.324 3.682 3.936", "Ga 1.267 5.608 9.086", "Ga 12.172 2.960 10.275", "Ga 2.879 3.711 3.925", "Ga 3.093 4.562 11.151", "Ga 10.660 7.779 0.978", "Ga 5.038 1.392 3.067", "Ga 4.018 10.459 4.612", "Ga 11.763 0.744 1.169", "Ga 2.129 10.023 7.127", "Ga 4.305 7.174 12.244", "Ga 4.963 11.354 1.153", "Ga 0.985 7.291 6.802", "Sn 0.868 8.262 11.269", "Sn 7.201 1.114 8.444", "Sn 5.529 10.541 7.742", "Sn 9.037 11.458 6.763", "Sn 5.123 3.990 1.103", "Sn 4.542 1.105 5.832", "Sn 7.330 1.398 0.673", "Sn 11.380 9.530 8.702", "Sn 1.606 2.674 0.758", "Sn 9.463 8.916 4.180", "Sn 9.456 5.672 6.322", "Sn 4.125 5.985 6.393", "Sn 12.402 2.861 3.584", "Sn 0.738 9.109 4.011", "Sn 4.322 6.385 3.211", "Sn 12.256 0.353 7.861", "Sn 7.964 6.106 2.742", "Sn 11.524 6.376 3.928", "Sn 7.155 10.889 11.216", "O 5.751 4.671 6.527", "O 5.621 10.816 9.869", "O 1.967 2.553 2.727", "O 1.594 11.768 7.274", "O 8.561 9.633 5.816", "O 6.108 2.445 2.009", "O 1.305 3.491 4.986", "O 10.314 9.630 0.846", "O 9.035 2.214 0.015", "O 10.953 1.745 9.513", "O 9.016 1.013 7.516", "O 0.390 0.800 3.906", "O 0.200 6.822 9.953", "O 0.688 2.032 11.532", "O 2.546 7.404 2.928", "O 3.107 4.665 7.541", "O 9.136 4.487 2.166", "O 7.868 0.346 2.291", "O 10.684 12.140 2.236", "O 8.575 11.876 12.387", "O 7.824 4.933 11.809", "O 0.905 3.834 9.188", "O 10.764 4.776 4.935", "O 10.368 7.796 8.470", "O 4.596 5.340 12.078", "O 4.052 0.308 2.013", "O 9.884 7.173 2.654", "O 2.214 8.943 10.011", "O 0.144 4.987 2.836", "O 3.149 12.285 10.554", "O 9.878 6.653 12.012", "O 7.926 12.339 9.995", "O 5.399 1.513 9.243", "O 5.865 0.194 12.255", "O 0.561 5.653 7.371", "O 9.552 10.356 8.380", "O 4.855 8.163 10.839", "O 1.129 1.120 9.218", "O 3.616 10.462 0.299", "O 2.486 7.607 0.162", "O 8.215 5.190 4.535", "O 9.004 12.197 4.862", "O 11.284 12.310 11.888", "O 4.278 2.523 4.332", "O 6.052 5.313 2.480", "O 3.552 4.699 2.271", "O 11.276 9.982 4.251", "O 6.165 4.481 9.242", "O 5.195 6.796 7.921", "O 11.370 9.078 10.673", "O 3.391 12.221 4.651", "O 7.774 2.632 4.343", "O 3.641 2.652 0.388", "O 5.069 7.169 4.936", "O 2.798 6.012 10.037", "O 10.216 7.330 5.266", "O 1.679 10.345 2.753", "O 4.734 10.072 2.889", "O 4.839 7.676 1.591", "O 1.699 4.601 0.057", "O 8.566 3.840 6.701", "O 7.098 11.758 7.361", "O 7.857 6.733 6.927", "O 6.386 10.244 0.625", "O 10.537 2.289 3.969", "O 6.204 2.846 11.908", "O 12.311 7.249 0.292", "O 1.243 0.495 1.019", "O 2.791 7.424 7.106", "O 0.539 7.385 5.064", "O 5.956 0.464 4.399", "O 2.344 9.670 5.280", "O 11.962 2.199 7.037", "O 12.032 11.331 9.297", "O 12.292 7.836 2.686", "O 7.988 6.615 9.567", "O 8.232 2.585 9.565", "O 10.310 5.013 8.092", "O 7.560 7.374 1.203", "O 11.099 11.778 6.498", "O 8.455 10.027 2.807", "O 3.674 9.799 8.211", "O 3.213 2.079 7.077", "O 3.565 3.141 10.134", "O 11.969 2.573 1.529", "O 10.957 4.256 10.930", "O 8.022 9.135 10.805", "O 3.334 5.322 4.689", "O 6.161 2.075 6.778", "O 4.449 12.144 7.272", "O 0.821 10.294 12.018", "O 5.338 9.950 5.752", "O 0.549 9.004 7.495", "O 6.658 8.944 7.838", "O 7.530 7.861 3.879"], "greatest_shear_stress_from_being_held_cubic_GPa": 1.6}, "network_in_r²SCAN": {"percent_of_atoms_by_their_number_of_bonds": {"In": {"5": 21, "6": 68, "7": 11}, "Ga": {"4": 68, "5": 32}, "Sn": {"5": 11, "6": 89}, "O": {"3": 78, "4": 22}}, "bonds'_quartiles_Å": {"In–O": [2.128, 2.172, 2.256], "Ga–O": [1.837, 1.872, 1.91], "Sn–O": [2.032, 2.071, 2.114]}, "percent_of_linked_polyhedra_that_share": {"a corner": 74, "an edge": 25, "a face": 0}, "radius_of_a_cell's_widest_void_to_the_nuclei_Å": 2.3, "Bragg_strength": 0.2, "percent_of_crystal-like_atoms": 4, "mean_Bader_charges_e": {"In": 1.98, "Ga": 1.95, "Sn": 2.55, "O": -1.3}}, "edge_states_in_HSE06": {"highest_filled": {"atoms_that_it_is_spread_over": 6, "percent_on": {"In": 2, "Ga": 2, "Sn": 1, "O": 95}}, "lowest_empty": {"atoms_that_it_is_spread_over": 133, "percent_on": {"In": 18, "Ga": 10, "Sn": 18, "O": 54}}}, "warnings_on_these_values": ["permittivities: soft_polar_mode", "DD-PBE0's ε∞: coarse_field_mesh"], "values": {"gap, in eV": {"r²SCAN": 1.4, "TASK": 2.31, "HSE06": 2.44, "HISS": 3.42, "DD-PBE0": 3.32, "DD-RSH-CAM": 4.08}, "valence edge against a reference at the O atoms, in eV": {"r²SCAN": -10.26, "TASK": -10.78, "HSE06": -11.03, "HISS": -12.08, "DD-PBE0": -11.58, "DD-RSH-CAM": -12.34}, "conduction edge against a reference at the O atoms, in eV": {"r²SCAN": -8.86, "TASK": -8.47, "HSE06": -8.59, "HISS": -8.66, "DD-PBE0": -8.26, "DD-RSH-CAM": -8.26}, "electron's effective mass, in m₀": {"r²SCAN": 0.227, "TASK": 0.277, "HSE06": 0.245}, "optical permittivity ε∞": {"r²SCAN": 4.14, "DD-PBE0": 3.76}, "ions' part of the static permittivity": {"r²SCAN": 12.9}, "density, in g/cm³": {"r²SCAN": 6.34}, "mean In–O bond, in Å": {"r²SCAN": 2.204}, "mean Ga–O bond, in Å": {"r²SCAN": 1.895}, "mean Sn–O bond, in Å": {"r²SCAN": 2.088}, "mean number of bonds of In": {"r²SCAN": 5.89}, "mean number of bonds of Ga": {"r²SCAN": 4.32}, "mean number of bonds of Sn": {"r²SCAN": 5.89}, "mean number of bonds of O": {"r²SCAN": 3.22}}, "ageing_in_r²SCAN": {"trials": 342, "distinct_lower_forms_found,_summed_over_their_rounds": 0, "lower_forms_taken": 0, "each_cell's_fall_in_energy_eV": [0.0], "like_trials_afterwards_at_random_sites": 24, "falls_of_over_0.04_eV_in_those": []}, "note_on_the_runs": "A run of the ageing, or of its test, holds up to about 50 relaxations, of which only the longest gives the steps and atoms below. A figure in a warning there is one run's.", "run_times": ["anneals by molecular dynamics, and relaxations with a learned potential, and not DFT, 3 runs (152 atoms): 97 to 935 s each on one shared H100.", "r²SCAN relaxation of the atoms and the volume, in our DFT code (152 atoms): 49 s on 16 vCPUs (AMD EPYC).", "rough r²SCAN relaxations that age the cell, in our DFT code, 114 runs (151 to 153 atoms): 189 to 1,564 s each on 8 vCPUs (AMD EPYC, Intel Xeon).", "permittivities by perturbation theory, in r²SCAN and then DD-PBE0, in our DFT code (152 atoms): 72 s on one H100.", "single points in r²SCAN, TASK, HSE06, HISS, DD-PBE0, DD-RSH-CAM, with the search for lower states, in our DFT code (152 atoms): 161 s on one H100.", "effective masses by perturbation theory, in r²SCAN, TASK and HSE06, in our DFT code (152 atoms): 1,281 s on 32 vCPUs (Intel Xeon).", "r²SCAN relaxations that test the cell's ageing, in our DFT code (153 atoms): 1,744 s on 16 vCPUs (AMD EPYC)."]}